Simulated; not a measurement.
{"formula": "BAsO4", "space_group": "I-4", "property": "lattice thermal conductivity", "of": {"temperature_K": 300}, "method": {"name": "the phonons' Boltzmann equation with three-phonon, four-phonon and isotope scattering, and wave-like tunnelling between branches, on forces from r²SCAN", "program": "The DFT code, phono3py 4.13 and FourPhonon 1.3, with our own scripts for the force constants", "known_error": "In our test of r²SCAN near 300 K on 44 crystals that are bonded in three dimensions, it lay typically 13% above single crystals' measured values and 50% above polycrystals', and one in ten was off by a factor of 2."}, "notes": ["The crystal is taken as perfectly ordered, and any mixing of its elements on one kind of site, as in a solid solution, would usually lower the conductivity, and greatly if their masses differ widely.", "The conductivity is a mean over directions, for the perfect lattice as it is at 0 K, whether or not that survives to this temperature.", "The force constants were fitted to the forces in 244 randomly displaced supercells, with Born charges found by perturbation theory with r²SCAN.", "The strongest bonds set the cubic forces' share, which says little of a loosely held atom.", "The carriers' medians are weighted by the heat that each mode carries, and that of the free path needn't be the product of the other two. These medians follow whichever modes still carry the heat, so more scattering can raise them.", "Branches are counted from the lowest at each wavevector.", "The phonons' mesh has 2,366 wavevectors, and a listed mode's share of the heat is that of all its equivalent wavevectors together. The modes nearest Γ also stand for the longer waves that the mesh misses, so their shares, and those of the lowest frequencies, depend on the mesh.", "The grains' walls are taken to scatter every phonon. The values by axis within one grain have the bulk crystal's tunnelling.", "Wavevectors q are in the reciprocal axes of the conventional cell.", "The remaining notes are on the crystal's structure and ground state.", "The gap in r²SCAN is typically 20 to 30% too narrow, by our tests."], "values": {"conductivity_W_per_m_K": 39, "conductivity_by_axis_W_per_m_K": {"a": 41, "b": 41, "c": 34}, "isotopically_pure_conductivity_W_per_m_K": 39, "conductivity_in_100_nm_grains_W_per_m_K": 20, "conductivity_by_axis_within_one_100_nm_grain_W_per_m_K": {"a": 22, "b": 22, "c": 17}, "frequency_below_which_heat_is_carried_in_100_nm_grains_cm-1": {"50%": 123, "90%": 225}, "percent_of_heat_by_the_lowest_three_branches_in_100_nm_grains": 90, "lattice_thermal_diffusivity_mm2_per_s": 18, "isochoric_heat_capacity_MJ_per_m3_K": 2.12, "heat_carriers": {"median_free_path_nm": 72, "median_speed_km_per_s": 4.0, "median_lifetime_ps": 18, "percent_of_heat_capacity_that_carries_half_the_heat": 3.2}, "frequency_below_which_heat_is_carried_cm-1": {"50%": 95, "90%": 190}, "percent_of_heat_by_frequency_cm-1": {"0 to 25": 2, "25 to 50": 20, "50 to 75": 15, "75 to 100": 16, "100 to 125": 15, "125 to 150": 12, "150 to 175": 7, "175 to 200": 5, "200 to 225": 3, "225 to 250": 2, "over 250": 4}, "percent_of_heat_by_branch": {"1": 26, "2": 36, "3": 32, "4": 2, "5": 1, "6": 2, "7 to 18": 2}, "modes_that_carry_the_most_heat": [{"branch": 3, "at": "q = (1/13, 0, 0)", "equivalent_wavevectors": 4, "frequency_cm-1": 34, "speed_km_per_s": 5.8, "lifetime_ps": 180, "percent_of_heat": 2.7}, {"branch": 1, "at": "q = (1/13, 0, 1/7)", "equivalent_wavevectors": 8, "frequency_cm-1": 29, "speed_km_per_s": 3.1, "lifetime_ps": 220, "percent_of_heat": 1.9}, {"branch": 2, "at": "q = (1/13, 1/13, 0)", "equivalent_wavevectors": 4, "frequency_cm-1": 34, "speed_km_per_s": 5.3, "lifetime_ps": 170, "percent_of_heat": 1.9}, {"branch": 2, "at": "q = (1/13, 0, 1/7)", "equivalent_wavevectors": 8, "frequency_cm-1": 34, "speed_km_per_s": 4.0, "lifetime_ps": 130, "percent_of_heat": 1.8}, {"branch": 3, "at": "q = (1/13, 0, 1/7)", "equivalent_wavevectors": 8, "frequency_cm-1": 57, "speed_km_per_s": 6.2, "lifetime_ps": 53, "percent_of_heat": 1.8}, {"branch": 2, "at": "q = (1/13, 0, 0)", "equivalent_wavevectors": 4, "frequency_cm-1": 24, "speed_km_per_s": 4.0, "lifetime_ps": 240, "percent_of_heat": 1.7}, {"branch": 3, "at": "q = (0, 0, 1/7)", "equivalent_wavevectors": 2, "frequency_cm-1": 41, "speed_km_per_s": 5.9, "lifetime_ps": 160, "percent_of_heat": 1.6}, {"branch": 2, "at": "q = (1/13, 1/13, 1/7)", "equivalent_wavevectors": 8, "frequency_cm-1": 47, "speed_km_per_s": 4.4, "lifetime_ps": 100, "percent_of_heat": 1.5}], "heat_capacity_weighted_anharmonic_linewidth_percent_of_frequency": 0.7, "cubic_forces_at_classical_thermal_displacements_percent_of_harmonic": 13, "four_phonon_percent_of_heat_carrying_phonons_scattering": 13, "tunnelling_percent_of_conductivity": 0}, "structure": {"cell": {"a": 4.486, "c": 6.813}, "sites": [["B", "2a", 0, 0, 0], ["As", "2c", 0, 0.5, 0.25], ["O", "8g", 0.1579, 0.2246, 0.1175]], "relaxed_in": "r²SCAN", "starting_structure": "a measured one from the Crystallography Open Database"}, "ground_state": {"method": "r²SCAN", "program": "dft", "energy_above_hull_meV_per_atom": 0, "magnetic_order": "none"}, "notes_on_the_results": {"notes": ["The conductivity would be 16% higher without four-phonon scattering, and 1% lower in the relaxation-time approximation.", "Our own correction for the longest sound waves, which phono3py's mesh samples poorly, gives 8% of the conductivity.", "By the fitted force constants, the lowest optical mode at Γ is 216 cm⁻¹, with 95% of its kinetic energy on O; and the lowest mode of the waves that double the cell, at q = (1/2, 0, 1/2), is 78 cm⁻¹, with 51% of its kinetic energy on As and 43% on O.", "A separate calculation of its harmonic spectrum, by frozen waves, found no imaginary mode at its own wavevectors.", "The remaining notes are on the crystal's structure and ground state.", "An estimate puts this formula's other structure higher. It rests on a stored DFT result in the DFT code's r²SCAN+rVV10, shifted by a fit to the scale of the DFT code's r²SCAN. Only the shift depends on a structure that a learned potential relaxed."]}, "run_times": {"this_property": ["Drawing of randomly displaced supercells: 1 s on 4 vCPUs (AMD EPYC).", "r²SCAN single point, 248 runs: from 5 s (18 atoms, 12 k-points) to 12 s (30 atoms, 16 k-points) on 4 vCPUs (AMD EPYC), summing to 30 min.", "r²SCAN DFPT permittivity and Born charges with their ground state (6 atoms, 5×5×5 k-mesh, further k-points of its own for the field's response): 7 s on 4 vCPUs (AMD EPYC).", "phono3py and FourPhonon, phonon Boltzmann transport with three-phonon scattering and randomly sampled four-phonon processes, after a fit of force constants to given forces (6 atoms, 2,366 three-phonon q-points): 5.7 min on 16 vCPUs (AMD EPYC).", "Together these used 3.5 vCPU-hours."]}}